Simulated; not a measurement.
{"formula": "BiCuPtS3", "space_group": "P2_12_12_1", "property": "point defect", "of": {"defect": "Cu on Pt's site"}, "method": {"name": "HSE06 supercell at one k-point, with the atoms held where r²SCAN left them after a search in PBEsol, and corrected for its size", "program": "VASP 6.6.1, with our DFT code for the band gap and the permittivities, and pydefect 0.10.1 for the correction", "known_error": "This sort of defect wasn't checked systematically, but donors' levels deeper than 0.1 eV were 0.3 eV from measured ones on average, and anion vacancies' 0.5 eV."}, "notes": ["Charges from +1 to −3 were calculated, in a supercell of 96 atoms whose images lie 12.6 Å apart. There, at one mean-value k-point, away from Γ, VASP relaxed 13 defect structures with PBEsol, and then, with r²SCAN, the best at each charge that the defect held. A relaxation stops, often at its first step in the second functional, once it is predicted to gain under 4 meV more in the first or 8 meV in the second, and that gain is counted. One that runs out of steps may have up to 50 meV left. The size correction (after Kumagai and Oba) uses a static permittivity of 26 to 30 by axis.", "Where Cu has a partly filled d or f shell, its levels are less sure, since its structures and spins come from semilocal functionals, and a hybrid too can misplace such a shell. This method has missed carriers that trap themselves on low-spin Co in its oxides, so it may miss one on Pt here, and a level near a band edge may in truth be deeper.", "Each charge's spin was chosen at a k-point that splits degenerate levels, and in PBEsol unless another came close there, so a higher one may be the true one. Only the nearest neighbours are listed, so longer bonds may be left out.", "The remaining notes are on the crystal's structure and ground state.", "The ground state's band edges weren't searched for again with spin–orbit coupling, so its gap with that may be too wide. The ground state's two gaps alone don't show whether spin–orbit coupling has inverted the bands.", "r²SCAN puts Cu's and Ag's filled d levels too high, so such a compound's gap is typically 0.6 to 1.1 eV too narrow, and can close.", "With spin–orbit coupling a gap in r²SCAN is usually too narrow, unless the bands are inverted, so it needn't be nearer the real one than the gap without."], "caution": "Some of these results are doubtful; see the notes after them.", "structure": {"cell": {"a": 4.951, "b": 7.755, "c": 12.642}, "sites": [["Bi", "4a", 0.0901, 0.1191, 0.1307], ["Cu", "4a", 0.0226, 0.119, 0.4389], ["Pt", "4a", 0.0049, 0.6324, 0.7496], ["S", "4a", 0.2342, 0.6357, 0.9127], ["S", "4a", 0.2392, 0.1266, 0.9109], ["S", "4a", 0.2379, 0.3809, 0.704]], "relaxed_in": "r²SCAN", "starting_structure": "a calculated one from the Materials Project"}, "values": {"host_band_gap_eV": 1.28, "stable_charges": [1, 0, -1], "transition_levels": [{"charges": "+1/0", "above_valence_band_eV": 0.11, "below_conduction_band_eV": 1.17}, {"charges": "0/-1", "above_valence_band_eV": 0.88, "below_conduction_band_eV": 0.4}]}, "ground_state": {"method": "r²SCAN", "program": "our DFT code", "energy_above_hull_meV_per_atom": 0, "magnetic_order": "none"}, "notes_on_the_results": {"notes": ["VASP then ran HSE06 on four of the defect's structures and on the perfect cell, with the atoms held. Those are the states that were stable in r²SCAN or might become so, with any other spin that lay lowest in PBEsol but that neither of the two could hold, and the hybrid hasn't tested any other charge. The valence-band top is the perfect cell's highest level, moved by r²SCAN's step from its k-point to the true top, and the gap of 1.3 eV is HSE06's by our DFT code. These values leave out spin–orbit coupling, which narrows the ground state's gap by 0.21 eV.", "As the Fermi level rises through the gap, the defect's charge goes from +1 to 0, then −1. (+1/0) lies 0.11 eV above the valence-band top and 1.17 eV below the conduction-band bottom. (0/−1) lies 0.88 eV above the valence-band top and 0.40 eV below the conduction-band bottom.", "Counting from the valence-band top, the study from r²SCAN's energies, in the same gap, has (+1/0) at 0.55 eV; (0/−1) at 0.95 eV. Not all of that study's levels are settled.", "At a charge of −1, it has 4 S at 2.33 to 2.39 Å, where Pt had 4 S at 2.35 Å. At a charge of 0, with one unpaired electron and 39% of the atoms' spin on one Cu, it has 4 S at 2.32 to 2.37 Å, where Pt had 4 S at 2.35 Å. At a charge of +1, it has 4 S at 2.30 to 2.33 Å, where Pt had 4 S at 2.35 Å.", "The level (+1/0) lies so near the valence-band top that the charge +1 may not be stable."]}, "run_times": {"this_property": ["Our DFT code, r²SCAN single point (24 atoms, 24 k-points): 28 s on 4 vCPUs (AMD EPYC).", "Our DFT code, HSE06 single point with band energies (24 atoms, 54 k-points, bands at 7 k-points): 7.6 min on 32 vCPUs (AMD EPYC).", "Our DFT code, r²SCAN single point with band energies (24 atoms, 48 k-points, bands at 4 k-points): 53 s on 4 vCPUs (AMD EPYC).", "Our DFT code, r²SCAN DFPT Γ-point phonons, permittivity and Born charges with their ground state (24 atoms, 96 k-points, 288-point k-mesh for the density and further k-points of its own for the field's response): 14 min on 16 vCPUs (AMD EPYC).", "pydefect, finite-size charge corrections, 22 runs: 2 to 4 s each on 4 vCPUs, summing to 56 s.", "Its runs, timed or not, include those on the perfect crystal, and the semilocal search for the defect's structures."]}}